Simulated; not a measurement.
{"molecule": "Fe(C2H4)(CO)3", "what": "The cross section and rate for the ionisation of tricarbonyl(ethylene)iron by electrons, with its polarisability, in the gas", "formula": "C5H4FeO3", "ligands": {"C2H4": "ethylene", "CO": "carbonyl"}, "about": "Each species is calculated as one molecule in vacuum, in its lowest form found. Molecules are chosen to fill series, and some have never been made.", "series": ["The ions of M(C2H4)(CO)3, in the gas", "The ions of Fe(CO)3L (L neutral), in the gas"], "method": {"structure": "The lowest form found of the neutral, a triplet, from starts that the learned potential OrbMol-v2 proposed. It was relaxed in ωB97X-D3(BJ), in PySCF.", "cross_section": "The binary-encounter-Bethe (BEB) model of Kim and Rudd (Phys. Rev. A 50, 3954), a formula with no fitted constant, on the binding and kinetic energies of Hartree–Fock orbitals from PySCF 2.15.1. Those are in def2-TZVP. The level with the largest share (70%) of the orbital that ωB97X-D3(BJ)'s ion lacks is moved to ωB97M-V's vertical ionisation energy, as is any that lies above that, and the others keep Hartree–Fock's energies, which are often too deep. The rates depend strongly on those levels, so they're rougher than the peak. It's the total over all the ions that a collision gives, but leaves out excitation followed by autoionisation. Orbitals of like energies are listed together. Atoms beyond Ne have that basis uncontracted, and SBKJC core potentials, after Huo and Kim (Chem. Phys. Lett. 319, 576). Ionisation from those cores is left out.", "on_G₀W₀'s_levels": "The same sum, on ωB97X-D3(BJ)'s orbitals in that basis, with their binding energies from PySCF's G₀W₀ (density-fitted, by analytic continuation), and with no level moved. Each estimates a band of the photoelectron spectrum, without spin–orbit coupling, though beyond about 20 eV a real band often breaks up into satellites. Levels that DFT puts deeper than 40 eV only keep DFT's energies, and are marked so. A level's make-up is Löwdin's, in the free atoms' orbitals. Each spin has levels of its own, which only roughly stand for the ion's multiplets.", "dipole_and_polarisability": "ωB97M-V without its VV10 term, in PySCF, with all electrons in x2c-TZVPPall and diffuse functions. The polarisability is the electronic part alone, from the dipole in small static fields."}, "checks_against_measurements": ["On 1 measured peak cross section of a transition metal's compound, BEB on Hartree–Fock's levels is off by 0.30 Å² (2.0%), but that is too few to judge. BEB on G₀W₀'s levels is off by 9.7%.", "The rates, and the cross sections away from the peak, aren't checked.", "On 23 measured first photoelectron bands of transition metals' compounds (mostly closed shells), G₀W₀ is off by a mean of 0.25 eV (2.6%) and at most 0.7 eV, which passes the limit of 5% that was set beforehand. Their deeper levels aren't checked.", "On 16 measured polarisabilities (of hydrides, halides, three metallocenes and OsO4), ωB97M-V is off by a mean of 0.31 Å³ (3.6%), which passes the limit of 6% that was set beforehand, as do its trends. It had no case like this one, so this counts as unchecked."], "doubts": ["Some of these results are doubtful; see the notes after them."], "vertical_ionisation_energy_eV": {"ωB97M-V": 7.29, "PBE0-D3(BJ)": 7.51, "r²SCAN-D4": 7.95, "B2GP-PLYP-D3(BJ)": 7.35}, "Hartree–Fock_orbitals_[binding_eV,kinetic_eV,electrons]": [[6.9, 52.3, 1, "moved to the ionisation energy"], [7.1, 50.5, 1, "moved to the ionisation energy"], [9.9, 129.6, 1], [10.4, 37.2, 1], [12.6, 32.5, 1], [13.0, 112.1, 1], [13.5, 113.0, 1], [14.0, 32.8, 1], [14.1, 29.0, 1], [15.6, 66.1, 1], [15.8, 136.6, 1], [16.2, 34.0, 1], [16.3, 96.9, 1], [16.5, 65.8, 1], [16.8, 54.1, 4], [16.9, 67.0, 1], [17.3, 52.8, 2], [17.6, 34.3, 1], [17.7, 50.4, 3], [17.8, 71.3, 1], [18.0, 120.7, 2], [18.2, 52.9, 2], [18.9, 71.6, 1], [19.1, 50.6, 1], [19.6, 123.4, 2], [21.7, 58.3, 2], [21.9, 79.6, 1], [22.0, 66.3, 3], [22.4, 38.3, 1], [22.7, 58.4, 1], [28.5, 39.2, 2], [40.9, 77.6, 6], [68.8, 102.1, 3], [80.5, 105.6, 3], [110.2, 55.8, 1], [120.1, 56.9, 1], [307.9, 436.0, 10], [562.0, 794.4, 6]], "BEB_cross_section_Å²": {"8 eV": 0.14, "10 eV": 0.553, "12 eV": 1.05, "15 eV": 1.92, "20 eV": 4.1, "30 eV": 8.76, "50 eV": 13.4, "70 eV": 14.9, "100 eV": 15.3, "200 eV": 13.2, "500 eV": 8.35, "1000 eV": 5.23}, "its_peak": {"eV": 93, "Å²": 15.3}, "BEB_rate_coefficient_for_Maxwellian_electrons_m³_per_s": {"kT = 2 eV": {"value": 6.3e-16, "with_the_methods'_highest_and_lowest_ionisation_energies": [4.3e-16, 6.3e-16]}, "kT = 3 eV": {"value": 3.4e-15, "with_the_methods'_highest_and_lowest_ionisation_energies": [2.7e-15, 3.4e-15]}, "kT = 5 eV": {"value": 1.8e-14, "with_the_methods'_highest_and_lowest_ionisation_energies": [1.6e-14, 1.8e-14]}, "kT = 10 eV": {"value": 9.1e-14, "with_the_methods'_highest_and_lowest_ionisation_energies": [8.6e-14, 9.1e-14]}}, "on_G₀W₀'s_levels": {"G₀W₀_levels_[binding_eV,kinetic_eV,electrons,make-up]": [[7.3, 113.2, 1, "58% Fe 3d, 22% C 2p"], [7.5, 139.3, 1, "76% Fe 3d"], [7.7, 130.5, 1, "73% Fe 3d"], [8.0, 122.4, 1, "52% Fe 3d, 25% C 2p"], [8.0, 145.3, 1, "62% Fe 3d"], [8.4, 124.7, 1, "58% Fe 3d, 25% C 2p"], [8.9, 156.9, 2, "83% Fe 3d"], [11.2, 41.9, 1, "83% C 2p"], [11.4, 60.2, 1, "72% C 2p, 21% Fe 3d"], [13.5, 30.0, 2, "50% C 2p, 46% H 1s"], [14.2, 58.6, 2, "35% C 2s, 26% C 2p"], [14.4, 65.8, 1, "34% C 2p, 20% C 2s"], [14.7, 72.3, 1, "35% O 2p, 22% C 2p"], [15.1, 37.4, 1, "63% C 2p, 22% H 1s"], [15.1, 50.6, 1, "43% C 2p, 34% O 2p"], [15.5, 52.9, 3, "54% O 2p, 34% C 2p"], [15.5, 56.1, 4, "65% O 2p, 28% C 2p"], [15.8, 52.9, 7, "55% O 2p, 31% C 2p"], [16.6, 26.6, 2, "66% C 2p, 28% H 1s"], [18.6, 71.5, 4, "55% O 2p, 20% O 2s"], [19.0, 60.6, 2, "36% O 2p, 28% C 2s"], [20.0, 35.1, 2, "35% C 2s, 35% H 1s"], [24.9, 40.1, 2, "64% C 2s, 21% H 1s"], [34.5, 78.7, 6, "58% O 2s"], [61.5, 102.8, 3, "99% Fe 3p", "DFT's"], [64.2, 103.9, 3, "99% Fe 3p", "DFT's"], [96.9, 55.8, 1, "96% Fe 3s", "DFT's"], [99.4, 56.2, 1, "96% Fe 3s", "DFT's"], [281.8, 435.4, 10, "99% C 1s", "DFT's"], [525.0, 793.7, 6, "100% O 1s", "DFT's"]], "BEB_cross_section_Å²": {"8 eV": 0.072, "10 eV": 0.622, "12 eV": 1.26, "15 eV": 2.39, "20 eV": 5.78, "30 eV": 11.5, "50 eV": 16.9, "70 eV": 18.6, "100 eV": 19.0, "200 eV": 16.3, "500 eV": 10.3, "1000 eV": 6.43}, "its_peak": {"eV": 90, "Å²": 19.0}, "BEB_rate_coefficient_for_Maxwellian_electrons_m³_per_s": {"kT = 2 eV": 7.2e-16, "kT = 3 eV": 4.2e-15, "kT = 5 eV": 2.4e-14, "kT = 10 eV": 1.2e-13}, "agreement": "Its first level, at 7.25 eV, is 1% below ωB97M-V's vertical ionisation energy. Its peak is 24% above that on Hartree–Fock's levels, and its rate at kT = 3 eV is 24% above theirs."}, "in_ωB97M-V": {"dipole_moment_D": 2.57, "mean_polarisability_Å³": 16.0}, "atoms_in_ωB97X-D3(BJ)_Å": "Fe 0.000 0.000 0.000; C -1.550 -0.806 1.196; C -1.570 -1.513 0.012; H -2.245 0.024 1.364; H -1.048 -1.210 2.081; H -1.077 -2.486 -0.074; H -2.271 -1.257 -0.788; C -0.146 1.821 -0.388; O -0.230 2.928 -0.655; C 0.429 -0.556 -1.699; O 0.721 -0.877 -2.759; C 1.717 -0.133 0.722; O 2.777 -0.228 1.138", "notes_on_the_results": {"doubts": ["The methods disagree on the spin of Fe(C2H4)(CO)3: the singlet is lower in B2GP-PLYP-D3(BJ), by up to 1.22 eV. The relaxed Fe(C2H4)(CO)3 is taken as the triplet in every method.", "In the reference determinant of B2GP-PLYP-D3(BJ), Fe(C2H4)(CO)3 is a mixture of spins (⟨S²⟩ is 2.67, against 2.00 for a pure triplet), which makes B2GP-PLYP-D3(BJ) less sure."]}, "run_times": ["ωB97X-D3(BJ) relaxations of a neutral species, with its vibrations, and its single points in four functionals and with spin–orbit coupling, and its ions at that structure, its Hartree–Fock orbitals and its dipole in small fields, in PySCF (13 atoms): 1,612 s on 8 vCPUs (AMD EPYC).", "ωB97X-D3(BJ) single points of a neutral and its cation, with the neutral's Hartree–Fock orbitals and G0W0 levels, in PySCF (13 atoms): 350 s on 8 vCPUs (AMD EPYC)."]}